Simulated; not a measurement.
{"formula": "UNiB4", "space_group": "I4/mmm", "property": "altermagnetism and spin splitting", "method": {"name": "r²SCAN", "program": "dft", "known_error": "Its classing of a given order agreed with a second analysis for all 137 antiferromagnets in our tests, so it is as sure as the calculated order and structure."}, "notes": ["The values leave out spin–orbit coupling.", "The remaining notes are on the crystal's structure and ground state.", "A partly filled 5f shell has several states in r²SCAN, and a calculation can end in one that is up to 0.1 eV per atom above the lowest, with another gap and another ranking of the magnetic orders. In our tests, r²SCAN's volumes for metals with moments on uranium ran from 4% too small to 7% too large.", "The moments on uranium are the spins alone, without the orbital moment, which opposes the spin and is usually as large or larger. The real moments on uranium, and their order, may be quite different, and in many such metals they vanish.", "DFT can miss strong correlation in the 5f bands of uranium, so the real states at the Fermi level may be quite different.", "r²SCAN can give a metal moments that are too large, or that the real one lacks, and can choose the wrong order."], "caution": "The crystal's structure or ground state is in some doubt; see the notes after the results.", "structure": {"cell": {"a": 7.499, "c": 8.511}, "sites": [["U", "4d", 0, 0.5, 0.25], ["U", "4e", 0, 0, 0.3021], ["Ni", "8i", 0.2254, 0, 0], ["B", "16l", 0.2244, 0.3887, 0], ["B", "16m", 0.2307, 0.2307, 0.1539]], "relaxed_in": "r²SCAN", "starting_structure": "a calculated one from the Materials Project"}, "values": {"is_altermagnet": false, "largest_spin_moment_within_a_sphere_μB": 1.75}, "ground_state": {"method": "r²SCAN", "program": "dft", "energy_above_hull_meV_per_atom": 0, "magnetic_order": "antiferromagnetic"}, "notes_on_the_results": {"notes": ["In the calculated order, spins are parallel out to 3.37 Å, and opposed in half of the U1–U2 pairs at 3.78 Å and in none of the U1–U1 pairs at 4.26 Å. An element's sites are numbered as they come in the structure. The real crystal's pattern can be another.", "It isn't an altermagnet, since a translation takes one spin's atoms to the other's, which makes the two spins' bands the same at every k-point. None of the orders that were searched is one.", "The remaining notes are on the crystal's structure and ground state.", "Learned potentials relaxed some other structures of this formula and put them higher, and DFT didn't calculate them, so one may still be lower.", "In its magnetic order, a distortion shifts atoms by up to 0.01 Å, which is averaged out in the structure that is given."]}}